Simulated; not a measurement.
{"formula": "Nd3CuSnS7", "space_group": "P6_3", "property": "Mössbauer parameters", "of": {"nucleus": "119Sn"}, "method": {"name": "r²SCAN", "program": "our DFT code", "known_error": "In our tests its isomer shifts missed 27 measured ones by 0.12 mm/s on average, and its splittings were typically a quarter off, and too large for tin(II)."}, "notes": ["The parameters are for atoms at rest. Velocities are for the γ ray of 23.87 keV. The splitting has the sign of eQVzz, for the excited level's tabulated quadrupole moment Q of −132 mb (Stone, IAEA, INDC(NDS)-0833, 2021).", "The isomer shift is against CaSnO₃ or SnO₂, from the density at the nucleus by a straight line that is fitted to the measured shifts of 27 sites. How well it ranks similar crystals hasn't been tested. Any hyperfine field from the 4f moments of Nd is left out.", "Spin–orbit coupling is left out, which can move the gradients at and beside Sn. In our tests it moved some heavy elements' by next to nothing, and Bi's in Bi₂Se₃ by over half.", "The remaining notes are on the crystal's structure and ground state.", "Nd is calculated as trivalent, with its 4f electrons held in the core, so their moment and levels are left out. Its PAW file is pslibrary's, regenerated with an added f projector that was set by agreement with VASP.", "r²SCAN puts Cu's and Ag's filled d levels too high, so such a compound's gap is typically 0.6 to 1.1 eV too narrow, and can close.", "The ground state's values with spin–orbit coupling are our DFT code's without it, plus the changes that VASP finds in r²SCAN, since our DFT code can't add it with our PAW files that hold 4f electrons in the core."], "structure": {"cell": {"a": 10.079, "c": 6.232}, "sites": [["Nd", "6c", 0.144, 0.3589, 0], ["Cu", "2a", 0, 0, 0.0827], ["Sn", "2b", "1/3", "2/3", 0.4294], ["S", "2b", "1/3", "2/3", 0.8096], ["S", "6c", 0.0875, 0.568, 0.26], ["S", "6c", 0.1054, 0.2545, 0.5607]], "relaxed_in": "r²SCAN", "starting_structure": "a calculated one from the Materials Project"}, "values": {"sites": {"Sn": {"isomer_shift_mm_per_s": 1.34, "quadrupole_splitting_mm_per_s": 0.25, "Vzz_1e21_V_per_m2": -3.06, "asymmetry": 0, "Vzz_axis": "along c (towards a neighbouring S)"}}}, "ground_state": {"method": "r²SCAN", "program": "our DFT code", "energy_above_hull_meV_per_atom": 0, "magnetic_order_without_4f_moments": "none"}, "notes_on_the_results": {"notes": ["By Löwdin's projections, Sn's valence shell holds 1.16 s and 1.98 p electrons, of which the p orbital along the axis of Vzz holds 0.67 electrons, and the two across it 0.65 each on average. These counts move charge from anions to cations, so they compare only between sites with like neighbours, and to about 0.03 electron. In our tests an imbalance of under 0.2 electron followed the gradient poorly. In a few test crystals an s electron was worth about +3.6 mm/s of shift, and a p electron −0.4."]}, "run_times": {"this_property": ["Our DFT code, r²SCAN single point with electric field gradients (24 atoms, 96 k-points): 13 s on 16 vCPUs (AMD EPYC).", "Our DFT code, r²SCAN single point (24 atoms, 96 k-points): 20 s on 16 vCPUs (AMD EPYC).", "Together these used 8.8 vCPU-minutes."]}}